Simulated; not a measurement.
{"material": "AgZn with Pt on 1 of 10 Ag sites", "family": "alloyed compounds of solder joints and wire bonds", "design": {"compound": "AgZn", "pad_additive": "Pt", "pad_percent": 10, "solder_additive": "none", "solder_percent": 40}, "formula": "Ag9PtZn10", "started_from": "a measured structure of the plain compound (Wyckoff, Crystal Structures, volume 1, 1963; Crystallography Open Database 9008800)", "space_group_of_that_start": "Pm-3m", "method": "r²SCAN, at 0 K, with the cell and atoms relaxed and without spin–orbit coupling", "check_against_measurements": {"summary": "For plain compounds the change of volume passed its check against diffraction, where differences between two missed by 1.6 percentage points (root mean square, 106 crystals), or 2.1 for those of Fe and Co (19). So did an additive's effect on it in alloys without Fe or Co, missing by 0.8 in 10 series. The heat was compared with calorimetry on 52 crystals, and on 11 additions, whose effects it missed by 3.7 kJ for each mole of atoms, against a bar of 2.5, and the energy above rivals is unchecked.", "properties": {"change of volume": {"bar": "missed, with an error in an additive's effect of 1.01 percentage points in alloys with Fe or Co, the only ones that missed, against a bar of 1 and 1.7 for predicting no change", "least_change_taken_as_resolved": "2.2 percentage points"}, "heat of reaction": {"bar": "missed, with an error in a change of 11 kJ for each mole of atoms, against a bar of 8 and 27 for predicting no change", "least_change_taken_as_resolved": "11.1 kJ/mol of atoms"}}}, "warnings": "The compound is in the lowest of the ordered structures that were tried, which isn't always the one that is known, and it may form only when hot or under pressure. Most measured compounds of Cu, Ni, Fe and Co give out more heat than is calculated, so a positive heat needn't mean that one doesn't form. The rivals are the elements and a list of binary compounds, calculated in the same way, with no solid solutions or ternary compounds. Phonons aren't tested.", "volume_change_on_forming_from_the_solid_elements_percent": -2.43, "heat_of_formation_kJ_per_mole_of_atoms": -9.15, "energy_above_its_rivals_kJ_per_mole_of_atoms": 0.42, "rivals_lowest_mixture_by_shares_of_the_atoms": {"Ag": 0.036, "AgZn": 0.829, "Pt7Zn12": 0.136}, "largest_move_of_an_atom_on_relaxing_angstrom": 0.1, "largest_strain_of_the_cells_shape_percent": 0.3, "passes_the_test_of_stability": true, "test_of_stability": "On relaxing, no atom moves by over 0.6 Å and the cell's shape strains by at most 12%. The crystal also lies at most 5 kJ for each mole of atoms above its rivals, or, if the compound without additives already lies above its own rivals, at most 5 kJ more than that.", "volume_cubic_angstrom_per_atom": 15.376, "density_g_per_cm3": 9.826, "structure_before_relaxing": {"cell_angstrom": [[7.0142, 0.0, 0.0], [-2.8057, 6.4286, 0.0], [-1.4028, -0.6122, 6.8451]], "symbols": ["Ag", "Zn", "Ag", "Zn", "Ag", "Zn", "Ag", "Zn", "Ag", "Zn", "Ag", "Zn", "Ag", "Zn", "Ag", "Zn", "Ag", "Zn", "Pt", "Zn"], "fractional_positions": [[-0.0, 0.7, 0.6], [0.75, 0.9, 0.45], [-0.0, 0.9, 0.2], [0.75, 0.1, 0.05], [0.5, 0.7, 0.1], [0.25, 0.9, 0.95], [0.0, 0.1, 0.8], [0.75, 0.3, 0.65], [0.5, 0.9, 0.7], [0.25, 0.1, 0.55], [0.0, 0.3, 0.4], [0.75, 0.5, 0.25], [0.5, 0.1, 0.3], [0.25, 0.3, 0.15], [0.0, 0.5, 0.0], [0.75, 0.7, 0.85], [0.5, 0.3, 0.9], [0.25, 0.5, 0.75], [0.5, 0.5, 0.5], [0.25, 0.7, 0.35]]}, "structure_after_relaxing": {"cell_angstrom": [[7.0114, -0.0092, -0.0041], [-2.8137, 6.4278, 0.0134], [-1.4063, -0.5975, 6.827]], "symbols": ["Ag", "Zn", "Ag", "Zn", "Ag", "Zn", "Ag", "Zn", "Ag", "Zn", "Ag", "Zn", "Ag", "Zn", "Ag", "Zn", "Ag", "Zn", "Pt", "Zn"], "fractional_positions": [[0.01379, 0.712, 0.59982], [0.74366, 0.88616, 0.45215], [-0.00154, 0.8912, 0.19714], [0.75145, 0.09863, 0.05023], [0.49928, 0.69816, 0.09207], [0.24855, 0.90137, 0.94977], [0.00154, 0.1088, 0.80286], [0.74505, 0.31193, 0.64666], [0.50196, 0.90926, 0.70126], [0.25634, 0.11384, 0.54785], [-0.01379, 0.288, 0.40018], [0.74492, 0.49871, 0.26073], [0.49804, 0.09074, 0.29874], [0.25354, 0.30217, 0.16302], [0.0, 0.5, 0.0], [0.74646, 0.69783, 0.83698], [0.50072, 0.30184, 0.90793], [0.25508, 0.50129, 0.73927], [0.5, 0.5, 0.5], [0.25495, 0.68807, 0.35334]]}, "additives_sites": "One ordered arrangement, the lowest that the learned potential PET-MAD found on relaxing candidates. It also gave the starting volume.", "unused_percentage": "Where the design's additive is \"none\", nothing is added, and the percentage beside it has no effect.", "run_times": ["search of arrangements with the learned potential PET-MAD (20 atoms): 16 s on 16 vCPUs (AMD EPYC).", "r²SCAN relaxation of the cell, 2 runs (20 atoms): 162 to 1,274 s each on 16 vCPUs (AMD EPYC, Intel Xeon).", "r²SCAN bands in the DFT code (20 atoms): 60 s on 16 vCPUs (AMD EPYC)."]}